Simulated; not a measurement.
{"title": "The residual resistivity of IrSi (MnP type) with O between the sites, 3.0 for each 100 of all its sites", "composition, at.%": {"Si": 48.5, "Ir": 48.5, "O": 2.9}, "the perfect crystal": "IrSi (MnP type), Pnma (62)", "series": ["The residual resistivity of IrSi (MnP type) with O between the sites", "The residual resistivity of IrSi (MnP type) with defects, about 3 for each 100 of all the crystal's sites", "The residual resistivity of conductors with O between the sites, about 3 for each 100 of all the crystal's sites"], "method": "The Kubo–Greenwood formula, summed by our own script on the levels and velocities of plane-wave PAW DFT in VASP 6.6.1, in r²SCAN, PBEsol and LDA, all on structures that PBEsol relaxed at 520 eV on 2×2×2 k-points. Each method has one self-consistent run on each cell, on 8 other inequivalent k-points, at 400 eV, with a Gaussian smearing of 0.1 eV and the PBE PAW datasets O, Si and Ir. The runs have no spin, and no moments were tried. A periodic cell conducts perfectly by itself, so each one's conductivity, as a mean over directions, was summed with an added scattering rate η of 0.1 to 0.5 eV (a Lorentzian's half width), and fitted to 1/(ρ + aη) + cη. The result is the cells' mean ρ, and the extrapolation is our own. The atoms are at rest, so it leaves out phonons, as well as grain boundaries, surfaces, spin–orbit coupling and localisation beyond the cell.", "structures found by": "Three supercells of different shapes each had 100 Si and 100 Ir sites. In each, 6 O atoms were put at random, but at least 2.45 Å apart, on images of one place. That place is the lowest that the learned potential PET-MAD found for a lone one, by relaxing it from 8 holes and points between neighbours. Each cell was shaken and relaxed on PET-MAD, and PBEsol then relaxed its atoms and its cell. The disorder is frozen in, and wasn't annealed. We didn't calculate whether the crystal would hold so much, or would hold it in this form, so a real film may instead have other defects, clusters or a second phase.", "our tests": "We compared about 680 of our results with about 3 defects for each 100 sites, in PBEsol, with the dilute limit by another method and program, which they needn't match exactly. In hosts with ample carriers, about 530 defects with no spin gave a median of 0.99 times that limit, with four fifths between 0.78 and 1.22 times, and all between 0.3 and 2.5. Another 70 weak scatterers, whose limit is under 5 µΩ·cm, gave 0.8 to 2.3 times, and 34 that were run with spin 0.2 to 1.9. In semimetals and other hosts with few carriers, 46 gave 0.1 to 3.3 times. That leaves out the cases that we call unresolved and ten whose guests lay in another place, and no larger amount was compared. The functionals share these errors, so their spread is no bound on them.", "lab check": "This method narrowly passed its lab check on crystals. r²SCAN (or PBEsol, for three with moments) was off by a factor of 1.32 on average, where our limit for passing is 1.35, against the measured residual resistivities of 21 crystals with 2 to 26% of vacancies or solutes. It gave 0.6 to 1.3 times the measured value, but 3.5 times for one nitride whose perfect crystal is unstable. It put in the right order all ten pairs that differ only in amount, and whose measured values differ by over 20%. None had interstitials or exchanged atoms, and none was of NiAl, TiN, Ru, Mo, Rh or Ir.", "doubts": ["Some of these results are doubtful; see the notes after them."], "results": {"r²SCAN": {"the residual resistivity, in µΩ·cm": 218, "the same from each cell alone, µΩ·cm": [199, 224, 232], "the same from η of 0.2 to 0.6 eV, µΩ·cm": 220, "the same for the perfect crystal, which should give zero, µΩ·cm": 1.8, "states at the Fermi level, per eV and atom": 0.28, "the perfect crystal's states there": 0.32}, "PBEsol": {"the residual resistivity, in µΩ·cm": 202, "the same from each cell alone, µΩ·cm": [187, 209, 210], "the same from η of 0.2 to 0.6 eV, µΩ·cm": 204, "the same for the perfect crystal, which should give zero, µΩ·cm": 2.3, "states at the Fermi level, per eV and atom": 0.31, "the perfect crystal's states there": 0.36}, "LDA": {"the residual resistivity, in µΩ·cm": 199, "the same from each cell alone, µΩ·cm": [185, 207, 206], "the same from η of 0.2 to 0.6 eV, µΩ·cm": 201, "the same for the perfect crystal, which should give zero, µΩ·cm": 2.3, "states at the Fermi level, per eV and atom": 0.32, "the perfect crystal's states there": 0.36}}, "the methods' range, as % of their mean": 9, "the resistivity over the number of defects for each 100 of all the sites, µΩ·cm": {"r²SCAN": 73, "PBEsol": 67, "LDA": 66}, "each element's rough share of the states at the Fermi level within the atoms' spheres, in r²SCAN, %": {"Si": 10, "Ir": 87, "O": 3}, "the relaxed cells, in PBEsol": {"density, g/cm³": 12.7, "the perfect crystal's density, g/cm³": 13.0, "swelling over the perfect crystal with as many sites, % by volume (unsure by 0.5 points or more)": 2.9, "a guest's mean number of host atoms within 1.25 times its distance from the second nearest": {"Si": 1.3, "Ir": 3.0}, "the largest principal strain of any cell against the perfect crystal, at equal volumes, % (unsure by up to 2 points)": 2.2, "rms move of the atoms from their sites, Å": 0.16, "shortest and typical distance from an atom of the first element to the nearest of the second, Å": {"O–O": [4.98, 5.47], "O–Ir": [2.07, 2.1], "O–Si": [1.67, 1.69], "Ir–Ir": [2.67, 2.82], "Ir–Si": [2.23, 2.4], "Si–Si": [2.51, 2.7]}}, "the first cell": {"vectors, Å": [[-5.526, -3.335, 12.518], [-5.56, 13.306, -0.024], [-11.083, -6.626, -6.26]], "atoms, Å": [["O", -11.62, 0.9, 5.61], ["O", -8.8, 4.29, 9.82], ["O", -6.13, 0.84, -0.54], ["O", -10.54, -4.26, 0.53], ["O", -5.0, 2.35, 6.88], ["O", -8.88, 7.59, -2.53], ["Si", -10.15, -2.46, -2.82], ["Si", -12.07, -4.19, 8.85], ["Si", -7.34, -2.4, -0.39], ["Si", -14.88, -4.16, 6.62], ["Si", -10.07, 0.84, -2.71], ["Si", -12.12, -0.8, 8.94], ["Si", -7.81, 0.87, -0.61], ["Si", -14.85, -0.9, 6.73], ["Si", -15.56, 0.92, 3.61], ["Si", -12.04, 2.55, 2.63], ["Si", -13.31, 0.9, 5.68], ["Si", -14.81, 2.52, 0.39], ["Si", -10.09, 4.18, -2.8], ["Si", -12.08, 2.42, 9.02], ["Si", -7.27, 4.12, -0.32], ["Si", -14.9, 2.62, 6.69], ["Si", -15.6, 4.21, 3.48], ["Si", -12.05, 5.81, 2.74], ["Si", -12.83, 4.24, 5.88], ["Si", -14.83, 5.77, 0.31], ["Si", -10.57, 7.55, -2.55], ["Si", -12.04, 5.98, 8.85], ["Si", -7.22, 7.56, -0.47], ["Si", -14.86, 5.87, 6.6], ["Si", -10.09, -5.85, 3.6], ["Si", -12.13, 9.15, 2.58], ["Si", -12.87, 7.51, 5.75], ["Si", -8.85, -4.2, 0.59], ["Si", -10.06, -5.81, 9.62], ["Si", -12.14, 9.18, 8.99], ["Si", -7.29, 10.92, -0.33], ["Si", -9.38, -4.15, 6.61], ["Si", -10.04, -2.55, 3.46], ["Si", -6.53, -0.82, 2.83], ["Si", -7.33, -2.55, 5.83], ["Si", -9.4, -0.87, 0.33], ["Si", -10.12, -2.51, 9.75], ["Si", -6.64, -0.96, 9.08], ["Si", -1.77, 0.75, -0.31], ["Si", -9.27, -0.87, 6.69], ["Si", -10.05, 0.78, 3.48], ["Si", -6.53, 2.48, 2.73], ["Si", -7.23, 0.74, 5.85], ["Si", -9.44, 2.54, 0.48], ["Si", -9.95, 0.86, 9.77], ["Si", -6.53, 2.4, 8.98], ["Si", -7.29, 0.68, 12.09], ["Si", -9.28, 2.48, 6.58], ["Si", -9.92, 4.26, 3.52], ["Si", -6.54, 5.88, 2.6], ["Si", -7.43, 4.21, 5.57], ["Si", -9.24, 5.85, 0.47], ["Si", -10.48, 4.17, 9.96], ["Si", -17.61, -0.59, 2.73], ["Si", -18.35, -2.44, 5.82], ["Si", -9.33, 5.95, 6.64], ["Si", -10.1, 7.52, 3.44], ["Si", -6.55, 9.18, 2.72], ["Si", -7.28, 7.54, 5.86], ["Si", -9.39, 9.23, 0.37], ["Si", -10.09, 7.61, 9.68], ["Si", -17.61, 2.57, 2.78], ["Si", -18.27, 0.92, 5.89], ["Si", -9.34, 9.19, 6.55], ["Si", -4.56, -2.53, 3.49], ["Si", -17.64, 5.79, -3.51], ["Si", -18.36, 4.11, -0.42], ["Si", -3.79, -0.85, 0.43], ["Si", -4.53, -2.56, 9.78], ["Si", -17.68, 5.7, 2.81], ["Si", -18.41, 4.14, 5.95], ["Si", -3.74, -0.96, 6.64], ["Si", -4.53, 0.79, 3.67], ["Si", -12.07, -4.17, -3.63], ["Si", -12.82, -5.98, -0.43], ["Si", -3.78, 2.47, 0.46], ["Si", -15.6, -5.92, 3.67], ["Si", -12.18, -4.2, 2.67], ["Si", -12.89, -5.86, 5.74], ["Si", -14.4, -4.2, 0.62], ["Si", -4.52, 4.21, 3.55], ["Si", -12.16, -0.8, -3.59], ["Si", -12.96, -2.35, -0.48], ["Si", -3.74, 5.8, 0.52], ["Si", -15.67, -2.46, 3.55], ["Si", -12.15, -0.79, 2.77], ["Si", -12.86, -2.53, 5.89], ["Si", -14.96, -0.73, 0.39], ["Si", -15.63, 0.9, -2.79], ["Si", -12.06, 2.48, -3.54], ["Si", -12.82, 0.86, -0.39], ["Si", -14.86, 2.57, -5.94], ["Si", -15.58, 4.13, -2.75], ["Si", -12.11, 5.78, -3.6], ["Si", -12.84, 4.13, -0.44], ["Si", -20.37, 2.48, 6.72], ["Si", -10.09, -5.86, -2.68], ["Si", -12.23, 9.25, -3.56], ["Si", -12.77, 7.43, -0.51], ["Si", -14.9, -7.52, 6.73], ["Ir", -11.08, -5.92, 7.43], ["Ir", -11.17, -0.84, -1.31], ["Ir", -13.87, -5.79, 8.05], ["Ir", -8.4, -0.97, -1.94], ["Ir", -11.07, -2.4, 7.52], ["Ir", -11.09, 2.53, -1.28], ["Ir", -13.83, -2.58, 8.14], ["Ir", -8.35, 2.72, -1.95], ["Ir", -11.07, 0.74, 1.27], ["Ir", -16.64, 2.65, 5.04], ["Ir", -13.82, 0.85, 1.9], ["Ir", -13.87, 2.73, 4.32], ["Ir", -10.97, 0.86, 7.63], ["Ir", -11.08, 5.68, -1.27], ["Ir", -13.79, 0.92, 8.03], ["Ir", -8.3, 5.65, -1.76], ["Ir", -11.02, 4.27, 1.27], ["Ir", -16.67, 5.72, 4.99], ["Ir", -13.8, 4.2, 1.8], ["Ir", -13.87, 5.8, 4.36], ["Ir", -11.1, 4.1, 7.65], ["Ir", -11.14, 9.42, -1.27], ["Ir", -13.86, 4.26, 7.97], ["Ir", -8.35, 9.53, -1.87], ["Ir", -11.06, 7.43, 1.2], ["Ir", -11.12, -4.07, 4.96], ["Ir", -13.83, 7.27, 1.86], ["Ir", -8.34, -4.15, 4.3], ["Ir", -11.07, 7.69, 7.44], ["Ir", -5.59, -1.02, -1.44], ["Ir", -13.84, 7.56, 8.0], ["Ir", -8.35, -4.18, 10.7], ["Ir", -5.52, -2.36, 1.25], ["Ir", -11.1, -1.07, 4.9], ["Ir", -8.28, -2.3, 1.86], ["Ir", -8.34, -0.84, 4.43], ["Ir", -5.52, -2.5, 7.54], ["Ir", -5.56, 2.73, -1.36], ["Ir", -8.31, -2.58, 8.09], ["Ir", -8.36, -1.07, 10.71], ["Ir", -5.5, 0.77, 1.46], ["Ir", -11.1, 2.84, 4.91], ["Ir", -8.29, 0.8, 1.74], ["Ir", -8.35, 2.27, 4.36], ["Ir", -5.48, 0.42, 7.62], ["Ir", -5.52, 5.67, -1.19], ["Ir", -8.2, 0.87, 8.1], ["Ir", -8.24, 2.35, 10.82], ["Ir", -5.48, 4.11, 1.29], ["Ir", -11.1, 5.81, 5.01], ["Ir", -8.24, 4.08, 1.88], ["Ir", -8.33, 6.05, 4.26], ["Ir", -16.75, -2.31, 1.47], ["Ir", -11.11, 6.05, 11.19], ["Ir", -8.34, 4.19, 7.74], ["Ir", -19.43, -0.42, 4.37], ["Ir", -5.51, 7.62, 1.21], ["Ir", -11.13, 9.12, 4.88], ["Ir", -8.3, 7.64, 1.74], ["Ir", -8.34, 9.14, 4.36], ["Ir", -16.57, 1.04, 1.27], ["Ir", -11.11, 9.15, 11.24], ["Ir", -8.27, 7.65, 8.07], ["Ir", -19.41, 2.49, 4.44], ["Ir", -5.5, 10.8, 1.28], ["Ir", -5.57, -0.97, 5.03], ["Ir", -8.3, 10.81, 1.85], ["Ir", -2.8, -0.98, 4.42], ["Ir", -16.58, 4.18, 1.26], ["Ir", -16.66, -7.66, 5.05], ["Ir", -19.37, 4.1, 1.83], ["Ir", -13.9, -7.67, 4.45], ["Ir", -11.06, -5.95, -4.95], ["Ir", -5.58, 2.59, 4.87], ["Ir", -2.74, 0.8, 1.92], ["Ir", -13.84, -4.22, -1.69], ["Ir", -11.05, -6.18, 1.33], ["Ir", -16.6, -4.13, 4.92], ["Ir", -13.82, -6.06, 1.93], ["Ir", -13.88, -4.11, 4.36], ["Ir", -11.09, -2.42, -5.07], ["Ir", -5.61, 5.9, 4.96], ["Ir", -13.82, -2.57, -4.34], ["Ir", -13.93, -0.66, -1.91], ["Ir", -11.15, -2.32, 1.33], ["Ir", -16.65, -0.8, 5.0], ["Ir", -13.91, -2.29, 1.84], ["Ir", -13.9, -0.97, 4.43], ["Ir", -16.6, -2.51, 7.53], ["Ir", -16.62, 2.51, -1.31], ["Ir", -13.85, 0.97, -4.47], ["Ir", -13.85, 2.45, -1.85], ["Ir", -16.55, 0.8, 7.53], ["Ir", -16.65, 5.73, -1.29], ["Ir", -13.8, 4.09, -4.41], ["Ir", -13.87, 5.79, -1.9], ["Ir", -16.64, 4.25, 7.64], ["Ir", -11.09, -4.11, -1.5], ["Ir", -13.87, 7.52, -4.35], ["Ir", -8.33, -4.14, -1.75]]}, "notes_on_the_results": {"doubts": ["In our other runs, in r²SCAN and PBEsol, this crystal distorted throughout a point defect's cell, so part of the value may come from the host's own distortion."]}, "run_times": ["relaxations with the learned potential PET-MAD, and not DFT, 5 runs (57 to 206 atoms): 49 to 2,198 s each on 4 vCPUs (AMD EPYC, Intel Xeon).", "PBEsol relaxation, in VASP, 7 runs (200 to 206 atoms): 1,510 to 8,256 s each on 32 vCPUs (AMD EPYC).", "r²SCAN single point with optical matrix elements, in VASP, 6 runs (200 to 206 atoms): 2,003 to 3,561 s each on 32 vCPUs (AMD EPYC).", "PBEsol single point with optical matrix elements, in VASP, 6 runs (200 to 206 atoms): 1,129 to 2,098 s each on 32 vCPUs (AMD EPYC).", "LDA single point with optical matrix elements, in VASP, 6 runs (200 to 206 atoms): 1,304 to 2,150 s each on 32 vCPUs (AMD EPYC, Intel Xeon)."]}